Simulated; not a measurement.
{"formula": "Y2SiI2", "space_group": "P-3m1", "property": "electric field gradients and quadrupole couplings", "method": {"name": "r²SCAN+rVV10", "program": "dft", "known_error": "In our tests on 74 crystals, 83 quadrupole couplings of various elements lay typically 10% from the measured ones, and within 25% four times in five, though small ones can be far off."}, "notes": ["The gradients are for atoms at rest. Vzz is the tensor's principal value of largest size. A coupling is the size of eQVzz/h, for the isotope's tabulated quadrupole moment Q (Stone, IAEA, INDC(NDS)-0833, 2021).", "Spin–orbit coupling is left out, which can move the gradients at and beside I. In our tests it moved some heavy elements' by next to nothing, and Bi's in Bi₂Se₃ by over half."], "caution": "The crystal's structure or ground state is in some doubt; see the notes after the results.", "structure": {"cell": {"a": 4.203, "c": 10.602}, "sites": [["Y", "2d", "1/3", "2/3", 0.1464], ["Si", "1a", 0, 0, 0], ["I", "2d", "1/3", "2/3", 0.6644]], "relaxed_in": "r²SCAN+rVV10", "starting_structure": "a calculated one from the Alexandria database"}, "values": {"sites": {"Y": {"Vzz_1e21_V_per_m2": 0.166, "asymmetry": 0.0}, "Si": {"Vzz_1e21_V_per_m2": -0.012, "asymmetry": 0.0}, "I": {"Vzz_1e21_V_per_m2": 1.66, "asymmetry": 0.0, "Vzz_axis": "along c", "isotope": "127I", "quadrupole_coupling_size_MHz": 27.6, "highest_NQR_line_MHz": 8.29}}}, "ground_state": {"method": "r²SCAN+rVV10", "program": "dft", "energy_above_hull_meV_per_atom": 0, "magnetic_order": "none"}, "notes_on_the_results": {"notes": ["By Löwdin's projections, I's p orbital along the axis of Vzz holds 1.76 electrons, and the two across it 1.77 each on average. These counts move charge from anions to cations, so they compare only between sites with like neighbours, and to about 0.03 electron. In our tests an imbalance of under 0.2 electron followed the gradient poorly.", "The remaining notes are on the crystal's structure and ground state.", "In r²SCAN+rVV10, a gap as narrow as this crystal's is often half the real one, or less."]}, "run_times": {"this_property": ["r²SCAN+rVV10 single point with electric field gradients (5 atoms, 243 k-points): 7 s on 4 vCPUs (Intel Xeon).", "r²SCAN+rVV10 single point (5 atoms, 243 k-points): 14 s on 4 vCPUs (Intel Xeon).", "Together these used 84 vCPU-seconds."]}}